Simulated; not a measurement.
{"formula": "Bi2MgO4", "space_group": "C2/m", "property": "orbital make-up of the electronic states", "method": {"name": "r²SCAN, with Löwdin's projections of the states", "program": "our DFT code", "known_error": "In our tests on 61 crystals, our DFT code and VASP agreed within 0.05 eV on a centre and 1 point on a share nine times in ten, but another choice of orbitals often changes a share by 10 to 60% of itself, and typically moves a centre by 0.1 eV, or by 0.3 for an early metal's d and 0.7 for a metal's p."}, "notes": ["Our DFT code projects the states on free atoms' orbitals, made orthogonal by Löwdin's method, and our own script averages over energy, so counts and shares are approximate.", "A shell's centre is the mean energy of the middle 80% of its filled states, over all its element's atoms, and its marks are the means around their 10% and 90% points. Its count includes its share of the bonds, so a formally empty shell has one too.", "What a shell has below the lowest energy that is counted, as in the 2s bands of N, O and F, is left out, so its count can be short.", "Energies are from the valence-band top, and states are counted down to −12 eV, or −17 for Bi 6s. A shell may have gaps between its marks, so its centre is a mean and needn't be a level. Weight in a distant band can pull a mark far out, and the centre too.", "The shares of the highest filled and the lowest empty state are means over any states that are degenerate with them. Those within 0.3 eV can differ, since a flatter band nearby can outweigh that state.", "The rest of the states lies in shells that aren't named, such as most elements' outer s, or in no orbital, as between the atoms. Most metals' empty p shells aren't projected on, so their neighbours' counts and shares take in part of that weight.", "These states are calculated without spin–orbit coupling, which would split Bi 6p."], "caution": "The crystal's structure or ground state is in some doubt; see the notes after the results.", "values": {"filled_shells": {"Bi 6s": {"electrons_per_atom": 1.7, "centre_eV": -8.23, "lower_mark_eV": -9.6, "upper_mark_eV": -0.9}, "Bi 6p": {"electrons_per_atom": 1.5, "centre_eV": -3.3, "lower_mark_eV": -4.8, "upper_mark_eV": -1.0}, "O 2p": {"electrons_per_atom": 5.1, "centre_eV": -2.27, "lower_mark_eV": -4.9, "upper_mark_eV": -0.6}}, "shares_within_0.3_eV_of_the_valence_band_top_percent": {"O 2p": 75, "Bi 6s": 13, "Bi 6p": 9, "the rest": 2}, "shares_within_0.3_eV_of_the_conduction_band_bottom_percent": {"Bi 6p": 57, "O 2p": 18, "Bi 6s": 11, "the rest": 14}, "shares_of_the_highest_filled_state_percent": {"O 2p": 74, "Bi 6s": 15, "Bi 6p": 9, "the rest": 2}, "shares_of_the_lowest_empty_state_percent": {"Bi 6p": 57, "O 2p": 17, "Bi 6s": 13, "the rest": 14}}, "structure": {"cell": {"a": 10.306, "b": 3.365, "c": 6.701, "beta": 115.17}, "sites": [["Bi", "4i", 0.2051, 0, 0.2265], ["Mg", "2c", 0, 0, 0.5], ["O", "4i", 0.1679, 0, 0.8056], ["O", "4i", 0.3779, 0, 0.5502]], "relaxed_in": "r²SCAN", "starting_structure": "a calculated one from the Materials Project"}, "ground_state": {"method": "r²SCAN", "program": "our DFT code", "energy_above_hull_meV_per_atom": 49, "magnetic_order": "none"}, "notes_on_the_results": {"notes": ["The remaining notes are on the crystal's structure and ground state.", "The crystal's relaxation began in space group C2/m with 14 atoms in the primitive cell, and ended within 0.03 Å of a smaller cell in that group.", "Another structure of this formula, one built by analogy with a form of MgSb₂O₄, in space group P4_2/mbc, lies 39 meV per atom below the crystal.", "Without spin–orbit coupling, a wide gap in r²SCAN of an oxide of Bi is typically within about 10% of the measured edge of absorption."]}, "run_times": {"this_property": ["Our DFT code, r²SCAN single point with density of states (7 atoms, 256 k-points, 2,916-point k-mesh for the density of states): 18 s on 16 vCPUs (AMD EPYC)."]}}